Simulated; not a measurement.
{"formula": "TiFe14Ga", "space_group": "Cmmm", "property": "magnetocrystalline anisotropy and orbital moments", "method": {"name": "r²SCAN with spin–orbit coupling, in the projected form, by second variation, summed by tetrahedra, without the spins' canting", "program": "dft", "known_error": "On 20 ferromagnetic metals in our tests, given their measured structures and orders, it had the measured easy direction for 16 and the anisotropy constant within a factor of two for 10, but another order can reverse its sign. r²SCAN has no unique form for spins that can tilt. On 60 random magnets with small cells, in the DFT code but with smearing, older PAW data and coarser k-meshes, the spin–orbit part in its multicollinear form, which we trust less, differed from the projected form's by a median of 21%, and had the other sign for 6."}, "notes": ["The anisotropy is for 0 K, and includes the dipolar energy. We haven't tested the orbital moments against measurements.", "An element's sites are numbered as they come in the structure.", "The remaining notes are on the crystal's structure and ground state.", "r²SCAN puts the magnetic metals Cr, Fe and Co too low in energy beside many of their compounds, so one that has been made can seem unstable, most of all where that element is among its competing phases.", "r²SCAN can give a metal moments that are too large, or that the real one lacks, and can choose the wrong order."], "caution": "Some of these results are doubtful; see the notes after them.", "structure": {"cell": {"a": 5.81, "b": 8.154, "c": 8.12}, "sites": [["Ti", "2a", 0, 0, 0], ["Fe", "2c", 0.5, 0, 0.5], ["Fe", "2d", 0, 0, 0.5], ["Fe", "4e", 0.25, 0.25, 0], ["Fe", "4f", 0.25, 0.25, 0.5], ["Fe", "8n", 0, 0.2516, 0.2507], ["Fe", "8o", 0.2491, 0, 0.2576], ["Ga", "2b", 0.5, 0, 0]], "relaxed_in": "r²SCAN", "starting_structure": "a calculated one from the Alexandria database"}, "values": {"anisotropy_constant_MJ_per_m3": 0.056, "anisotropy_energy_meV_per_magnetic_atom": 0.0048, "easy_axis": "b", "hard_axis": "a", "direction_is_clear_of_the_k_point_error": false, "spin_magnetisation_T": 2.06, "orbital_moments_μB": {"spins along b": {"Ti": -0.017, "Fe1": 0.046, "Fe2": 0.048, "Fe3": 0.05, "Fe4": 0.046, "Fe5": 0.047, "Fe6": 0.046}, "spins along c": {"Ti": -0.017, "Fe1": 0.045, "Fe2": 0.046, "Fe3": 0.044, "Fe4": 0.047, "Fe5": 0.048, "Fe6": 0.049}}}, "ground_state": {"method": "r²SCAN", "program": "dft", "energy_above_hull_meV_per_atom": 11, "magnetic_order": "ferrimagnetic"}, "notes_on_the_results": {"notes": ["Spin–orbit coupling is added to the collinear state by second variation. In r²SCAN the spin moments within atomic spheres are Ti −1.05, Fe1 2.81, Fe2 2.73, Fe3 2.45, Fe4 2.80, Fe5 2.74, Fe6 2.67, Ga −0.11 μB. The magnetic atoms are taken to be those of Fe1, Fe2, Fe3, Fe4, Fe5 and Fe6.", "The easiest direction comes out as b. Spins along c cost 0.0048 meV per magnetic atom more, and along a, the hardest, 0.0246. The barrier between the first two is K = 0.056 MJ/m³, to within about 0.028 from the k-points and how they are summed. K is too near its error, so which direction is easier isn't settled.", "In meV per magnetic atom, the energy along c less that along b is made of −0.0092 from spin–orbit coupling in second variation with smearing, +0.0049 from removing the smearing and +0.0091 from the dipolar fields between the atoms (without a sample's shape). Half the change in each element's spin–orbit energy is Ti −0.0020, Fe −0.0068, Ga −0.0006. That splits what two elements cause together equally between them, and would add up to the first part if second order were exact. The shares leave out what removing the smearing adds, so they are at best a rough guide to which element causes the anisotropy.", "Orbital moments are means over a site's atoms, projected on orthogonalised (Löwdin) atomic orbitals, in second variation, and positive where parallel to the atom's spin.", "The anisotropy field 2|K|/M would be 0.068 T and the hardness 0.13, but no field, magnetic hardness or energy product is given as a value, since K's sign isn't settled.", "The dipolar part is summed over the spin density of the run without spin–orbit coupling. It leaves out each atom's field on itself, taking an atom to be all the points that lie nearest to it. With touching spheres as the atoms, it would be +0.0090 meV per magnetic atom, in place of +0.0091.", "In its projected form, r²SCAN sees the spin density only along the direction that is being tested, so a tilt of the spins away from that direction has no exchange field. Symmetry lets the spins cant when they lie along some of these directions. The projected form leaves out the energy of that canting, which can exceed the whole anisotropy, and reverse its sign.", "The finest k-mesh has 2,048 points. The directions' energies are summed on it by tetrahedra, which have no smearing but converge more slowly with the k-mesh. The density, the spin and orbital moments and the elements' shares have a Gaussian smearing of 0.1 eV. The PAW data and the cutoff, of 561 eV, are the defaults of the DFT code."]}, "run_times": {"this_property": ["r²SCAN single point (16 atoms, 256 k-points, spin-polarised): 52 s on 8 vCPUs (Intel Xeon).", "NumPy and SciPy, dipolar sum over the spin density: 10 s on 8 vCPUs (Intel Xeon).", "r²SCAN single point with force-theorem magnetic anisotropy, continued from the converged state (16 atoms, 256 k-points, 2,048-point k-mesh for the non-self-consistent bands, spin-polarised): 11 min on 8 vCPUs (Intel Xeon).", "Together these used 94 vCPU-minutes."]}}